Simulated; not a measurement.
{"formula": "Sr4PbCeO8", "space_group": "P2/m", "property": "band gap", "method": {"name": "HSE06, without phonons or spin–orbit coupling, but for the values that name the coupling", "program": "dft", "known_error": "In our three tests on gaps that end in an empty f level, HSE06 without spin–orbit coupling lay 0 to 1.1 eV above the measured optical gap."}, "notes": ["The change that spin–orbit coupling makes to the gap is from HSE06 made self-consistent with it.", "Coordinates of k are in the reciprocal axes of the conventional cell."], "values": {"band_gap_eV": 3.06, "gap_type": "indirect", "valence_top_at": "zone-boundary point k = (0, 0.5, 0.5)", "conduction_bottom_at": "Γ", "least_direct_gap_eV": 3.27, "least_direct_gap_at": "Γ", "band_gap_with_spin_orbit_eV": 3.06, "least_direct_gap_with_spin_orbit_eV": 3.27}, "structure": {"cell": {"a": 6.142, "b": 3.569, "c": 10.24, "beta": 91.4}, "sites": [["Sr", "2m", 0.0702, 0, 0.6848], ["Sr", "2m", 0.4312, 0, 0.176], ["Pb", "1b", 0, 0.5, 0], ["Ce", "1h", 0.5, 0.5, 0.5], ["O", "2m", 0.2229, 0, 0.9508], ["O", "2m", 0.2718, 0, 0.4538], ["O", "2n", 0.139, 0.5, 0.1912], ["O", "2n", 0.3635, 0.5, 0.6957]], "relaxed_in": "r²SCAN", "starting_structure": "a calculated one, made by putting other elements into a structure from the Materials Project or the Crystallography Open Database and relaxing it with the learned potential PET-OMat"}, "ground_state": {"method": "r²SCAN", "program": "dft", "energy_above_hull_meV_per_atom": 3, "band_gap_eV": 2.13, "band_gap_with_spin_orbit_eV": 2.13, "magnetic_order": "none"}, "run_times": {"this_property": ["HSE06 single point with band energies (14 atoms, 48 k-points, bands at 2 k-points): 45 s on 16 vCPUs (AMD EPYC).", "HSE06 single point (14 atoms, 18 k-points): 23 s on 16 vCPUs (AMD EPYC).", "HSE06+SOC single point (14 atoms, 18 k-points): 3.4 min on 16 vCPUs (AMD EPYC).", "Together these used 72 vCPU-minutes."]}}